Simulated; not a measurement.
{"formula": "Cu2Mn(AsO4)2", "space_group": "P-1", "property": "infrared spectrum", "method": {"name": "r²SCAN+U (U = 1.7 eV on Mn), from the harmonic vibrations at Γ and the Born charges, with those charges from Berry phases, and with the electronic permittivity in HSE06", "program": "dft", "known_error": "In our tests of r²SCAN on 200 measured infrared and Raman lines of 41 crystals, half of the frequencies were within 1.6% and nine in ten within 7%, soft ones worst, but no intensity was compared with a measurement; none of those tests was on a magnet."}, "notes": ["In our tests HSE06's electronic permittivity was 5% below the measured one in MnO, and 7 to 25% below PBEsol+U's in four oxides.", "By symmetry, the optical modes are 18Ag, seen in Raman spectra alone; and 18Au, seen in infrared spectra alone.", "Only a few kinds of bond are examined in naming a mode's motion, so it may also stretch others.", "The lines are at their harmonic, transverse frequencies. Stability away from Γ wasn't calculated. Intensities are areas, averaged over directions and for a mole of the formula as it's written. A relative one has the largest as 100, and is null where symmetry forbids the line. Only the main shares of the kinetic energy are given.", "The remaining notes are on the crystal's structure and ground state.", "r²SCAN binds monovalent Cu in oxides too weakly against divalent Cu and the metal, by about 0.1 eV for each Cu atom in our test against measurement. So it makes Cu₂O unstable against CuO and Cu, though the real one is stable.", "r²SCAN+U can choose the wrong magnetic order, or give one to a crystal that really has none."], "caution": "Some of these results are doubtful; see the notes after them.", "values": {"infrared_active_lines": 18, "strongest_line_cm-1": 771, "its_intensity_km_per_mol": 1536, "total_intensity_km_per_mol": 7549, "highest_polar_longitudinal_frequency_cm-1": 912, "lines": [{"frequency_cm-1": 37, "symmetry": "Au", "relative_intensity": 6, "raman_active": false, "kinetic_energy": "Mn 77%"}, {"frequency_cm-1": 98, "symmetry": "Ag", "relative_intensity": null, "raman_active": true, "kinetic_energy": "Cu 51%, O 32%, As 17%"}, {"frequency_cm-1": 107, "symmetry": "Ag", "relative_intensity": null, "raman_active": true, "kinetic_energy": "Cu 65%, O 19%, As 16%"}, {"frequency_cm-1": 128, "symmetry": "Au", "relative_intensity": 15, "raman_active": false, "kinetic_energy": "Cu 59%, O 17%"}, {"frequency_cm-1": 134, "symmetry": "Ag", "relative_intensity": null, "raman_active": true, "kinetic_energy": "O 47%, As 31%, Cu 23%"}, {"frequency_cm-1": 152, "symmetry": "Ag", "relative_intensity": null, "raman_active": true, "kinetic_energy": "Cu 74%"}, {"frequency_cm-1": 160, "symmetry": "Ag", "relative_intensity": null, "raman_active": true, "kinetic_energy": "O 43%, As 42%, Cu 15%", "motion": "shifts AsO₄ groups"}, {"frequency_cm-1": 163, "symmetry": "Au", "relative_intensity": 15, "raman_active": false, "kinetic_energy": "O 63%, Mn 20%"}, {"frequency_cm-1": 177, "symmetry": "Au", "relative_intensity": 6, "raman_active": false, "kinetic_energy": "Cu 61%, As 18%"}, {"frequency_cm-1": 193, "symmetry": "Ag", "relative_intensity": null, "raman_active": true, "kinetic_energy": "O 64%, As 31%"}, {"frequency_cm-1": 209, "symmetry": "Au", "relative_intensity": 10, "raman_active": false, "kinetic_energy": "O 59%, Mn 31%"}, {"frequency_cm-1": 218, "symmetry": "Au", "relative_intensity": 15, "raman_active": false, "kinetic_energy": "O 62%, Mn 28%"}, {"frequency_cm-1": 226, "symmetry": "Ag", "relative_intensity": null, "raman_active": true, "kinetic_energy": "O 60%, As 27%"}, {"frequency_cm-1": 242, "symmetry": "Au", "relative_intensity": 11, "raman_active": false, "kinetic_energy": "O 62%, Mn 26%"}, {"frequency_cm-1": 273, "symmetry": "Au", "relative_intensity": 6, "raman_active": false, "kinetic_energy": "O 53%, Mn 32%"}, {"frequency_cm-1": 307, "symmetry": "Ag", "relative_intensity": null, "raman_active": true, "kinetic_energy": "O 85%", "motion": "turns AsO₄ groups"}, {"frequency_cm-1": 312, "symmetry": "Au", "relative_intensity": 8, "raman_active": false, "kinetic_energy": "O 69%", "motion": "bends AsO₄ groups"}, {"frequency_cm-1": 330, "symmetry": "Au", "relative_intensity": 13, "raman_active": false, "kinetic_energy": "O 52%, As 30%, Cu 17%", "motion": "bends AsO₄ groups"}, {"frequency_cm-1": 344, "symmetry": "Ag", "relative_intensity": null, "raman_active": true, "kinetic_energy": "O 81%, As 18%", "motion": "bends AsO₄ groups"}, {"frequency_cm-1": 361, "symmetry": "Au", "relative_intensity": 20, "raman_active": false, "kinetic_energy": "O 74%, As 22%", "motion": "bends AsO₄ groups"}, {"frequency_cm-1": 393, "symmetry": "Ag", "relative_intensity": null, "raman_active": true, "kinetic_energy": "O 89%", "motion": "bends AsO₄ groups"}, {"frequency_cm-1": 399, "symmetry": "Ag", "relative_intensity": null, "raman_active": true, "kinetic_energy": "O 57%, Cu 23%, As 21%"}, {"frequency_cm-1": 422, "symmetry": "Ag", "relative_intensity": null, "raman_active": true, "kinetic_energy": "O 88%", "motion": "bends AsO₄ groups"}, {"frequency_cm-1": 425, "symmetry": "Au", "relative_intensity": 19, "raman_active": false, "kinetic_energy": "O 71%, Cu 20%", "motion": "stretches Cu–O"}, {"frequency_cm-1": 450, "symmetry": "Ag", "relative_intensity": null, "raman_active": true, "kinetic_energy": "O 88%", "motion": "bends AsO₄ groups"}, {"frequency_cm-1": 451, "symmetry": "Au", "relative_intensity": 57, "raman_active": false, "kinetic_energy": "O 80%, As 17%", "motion": "bends AsO₄ groups"}, {"frequency_cm-1": 505, "symmetry": "Ag", "relative_intensity": null, "raman_active": true, "kinetic_energy": "O 89%", "motion": "bends AsO₄ groups"}, {"frequency_cm-1": 517, "symmetry": "Au", "relative_intensity": 31, "raman_active": false, "kinetic_energy": "O 92%", "motion": "bends AsO₄ groups"}, {"frequency_cm-1": 757, "symmetry": "Ag", "relative_intensity": null, "raman_active": true, "kinetic_energy": "O 86%", "motion": "stretches As–O"}, {"frequency_cm-1": 764, "symmetry": "Au", "relative_intensity": 85, "raman_active": false, "kinetic_energy": "O 87%", "motion": "stretches As–O antisymmetrically"}, {"frequency_cm-1": 764, "symmetry": "Ag", "relative_intensity": null, "raman_active": true, "kinetic_energy": "O 84%, As 16%", "motion": "stretches As–O antisymmetrically"}, {"frequency_cm-1": 771, "symmetry": "Au", "relative_intensity": 100, "raman_active": false, "kinetic_energy": "O 83%, As 17%", "motion": "stretches As–O antisymmetrically"}, {"frequency_cm-1": 801, "symmetry": "Au", "relative_intensity": 31, "raman_active": false, "kinetic_energy": "O 90%", "motion": "stretches As–O"}, {"frequency_cm-1": 809, "symmetry": "Ag", "relative_intensity": null, "raman_active": true, "kinetic_energy": "O 85%", "motion": "stretches As–O"}, {"frequency_cm-1": 847, "symmetry": "Au", "relative_intensity": 44, "raman_active": false, "kinetic_energy": "O 88%", "motion": "stretches As–O"}, {"frequency_cm-1": 858, "symmetry": "Ag", "relative_intensity": null, "raman_active": true, "kinetic_energy": "O 92%", "motion": "stretches As–O"}]}, "structure": {"cell": {"a": 5.432, "b": 5.225, "c": 6.318, "alpha": 77.08, "beta": 90.7, "gamma": 64.61}, "sites": [["Cu", "2i", 0.2898, 0.2472, 0.2964], ["Mn", "1a", 0, 0, 0], ["As", "2i", 0.3356, 0.4037, 0.778], ["O", "2i", 0.0943, 0.7528, 0.7043], ["O", "2i", 0.2492, 0.2195, 0.0018], ["O", "2i", 0.3475, 0.6118, 0.1784], ["O", "2i", 0.3592, 0.1948, 0.6022]], "relaxed_in": "r²SCAN+U (U = 1.7 eV on Mn)", "starting_structure": "a calculated one from the Open Quantum Materials Database"}, "ground_state": {"method": "r²SCAN+U", "program": "dft", "energy_above_hull_meV_per_atom": 32, "magnetic_order": "antiferromagnetic"}, "notes_on_the_results": {"notes": ["The second strongest line, at 764 cm⁻¹, is 85% as strong as the strongest, so a small error could make them change places.", "The Born charges, as means over directions and each element's atoms, are 2.32 for Cu, 2.56 for Mn, 3.70 for As and −1.82 for O. A line's dipole needn't follow from the mean Born charges, since their principal values run from 1.83 to 3.15 for Mn and from −3.01 to −1.03 for O.", "The remaining notes are on the crystal's structure and ground state.", "The crystal's relaxation moved far from the starting structure.", "Another structure of this formula, one from OQMD in space group P1, lies 6 meV per atom below the crystal.", "The crystal has moments on Cu, which has no U, and in our tests on such compounds the gap in r²SCAN+U was typically a third of HSE06's."]}, "run_times": {"this_property": ["r²SCAN+U finite-difference Γ-point phonons with their ground state, 2 runs (26 atoms, spin-polarised): 28 min (72 k-points) and 97 min (288 k-points) on 16 vCPUs (Intel Xeon).", "r²SCAN+U single point with Berry-phase polarisation, 40 runs (26 atoms, 147 k-points, spin-polarised): 55 s to 3.4 min each on 16 vCPUs, summing to 81 min.", "HSE06 single point (26 atoms, 30 k-points, spin-polarised): 2.0 min on 16 vCPUs (Intel Xeon).", "HSE06 DFPT permittivity and Born charges with their ground state (26 atoms, 30 k-points, further k-points of its own for the field's response, spin-polarised): 14 min on 32 vCPUs (Intel Xeon).", "Together these used 63 vCPU-hours."]}}